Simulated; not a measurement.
{"formula": "BaMgSn2", "space_group": "Pnma", "property": "orbital make-up of the electronic states", "method": {"name": "r²SCAN, with Löwdin's projections of the states", "program": "our DFT code", "known_error": "In our tests on 61 crystals, our DFT code and VASP agreed within 0.05 eV on a centre and 1 point on a share nine times in ten, but another choice of orbitals often changes a share by 10 to 60% of itself, and typically moves a centre by 0.1 eV, or by 0.3 for an early metal's d and 0.7 for a metal's p."}, "notes": ["Our DFT code projects the states on free atoms' orbitals, made orthogonal by Löwdin's method, and our own script averages over energy, so counts and shares are approximate.", "A shell's centre is the mean energy of the middle 80% of its filled states, over all its element's atoms, and its marks are the means around their 10% and 90% points. Its count includes its share of the bonds, so a formally empty shell has one too.", "Energies are from the Fermi level, and states are counted down to −17 eV. A shell may have gaps between its marks, so its centre is a mean and needn't be a level. Weight in a distant band can pull a mark far out, and the centre too.", "Densities of states are of both spins, and are converged to about 5%, except beside narrow peaks and in dips. Those at the Fermi level are averaged over about 0.1 eV, so beside a steep edge they take in its tail.", "The rest of the states lies in shells that aren't named, such as most elements' outer s, or in no orbital, as between the atoms. Most metals' empty p shells aren't projected on, so their neighbours' counts and shares take in part of that weight.", "The empty d shell of Ba is projected on for the shares, and not for the counts.", "The d shell of Ba is wide enough to take in part of the neighbours' states, so its weight at the Fermi level can be too high.", "These states are calculated without spin–orbit coupling, which would split Ba 5p and Sn 5p."], "values": {"filled_shells": {"Ba 5p": {"electrons_per_atom": 6.0, "centre_eV": -14.27, "lower_mark_eV": -14.4, "upper_mark_eV": -14.2}, "Sn 5s": {"electrons_per_atom": 1.6, "centre_eV": -7.62, "lower_mark_eV": -9.4, "upper_mark_eV": -4.0}, "Sn 5p": {"electrons_per_atom": 3.5, "centre_eV": -2.47, "lower_mark_eV": -6.0, "upper_mark_eV": -0.9}}, "states_at_the_fermi_level_per_eV_per_atom": 0.16, "mean_states_per_eV_per_atom_in_ranges_from_the_fermi_level": {"−1.5 to 0 eV": 0.35, "−0.3 to 0 eV": 0.17, "0 to 0.3 eV": 0.21, "0 to 1.5 eV": 0.47}, "shares_at_the_fermi_level_percent": {"Sn 5p": 51, "Ba 5d": 27, "Sn 5s": 13, "the rest": 10}, "states_at_the_fermi_level_per_eV_per_atom_of_its_element": {"Ba 5d": 0.18, "Sn 5s": 0.042, "Sn 5p": 0.17}}, "structure": {"cell": {"a": 8.541, "b": 4.733, "c": 12.586}, "sites": [["Ba", "4c", 0.1415, 0.25, 0.1305], ["Mg", "4c", 0.0192, 0.25, 0.6416], ["Sn", "4c", 0.1637, 0.25, 0.4317], ["Sn", "4c", 0.1709, 0.25, 0.8433]], "relaxed_in": "r²SCAN", "starting_structure": "a calculated one from the Alexandria database"}, "ground_state": {"method": "r²SCAN", "program": "our DFT code", "energy_above_hull_meV_per_atom": 52, "magnetic_order": "none"}, "notes_on_the_results": {"notes": ["Within 1.5 eV of the Fermi level the density of states, per eV and atom and averaged over about 0.1 eV, is highest (0.79) at the upper end of that range. Within 1.5 eV of the Fermi level it is lowest (0.15) at +0.05 eV."]}, "run_times": {"this_property": ["Our DFT code, r²SCAN single point with density of states, 2 runs (16 atoms, 96 k-points, 672-point k-mesh for the density of states): 94 s to 2.0 min each on 16 vCPUs (Intel Xeon).", "Of these, the runs added for the analysis of the shells (methods run: r²SCAN) used 32 vCPU-minutes.", "Of these, the runs added for the analysis of the Fermi level (methods run: r²SCAN) used 25 vCPU-minutes.", "A calculation may also rest on runs that weren't added for it."]}}